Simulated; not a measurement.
{"formula": "BaCa3F8", "space_group": "Pm-3m", "property": "band gap", "method": {"name": "HSE06, without phonons or spin–orbit coupling, but for the values that name the coupling", "program": "dft"}, "values": {"band_gap_eV": 8.58, "gap_type": "indirect", "valence_top_at": "M", "conduction_bottom_at": "Γ", "least_direct_gap_eV": 8.96, "least_direct_gap_at": "Γ", "band_gap_with_spin_orbit_eV": 8.56}, "structure": {"cell": {"a": 5.643}, "sites": [["Ba", "1a", 0, 0, 0], ["Ca", "3c", 0, 0.5, 0.5], ["F", "8g", 0.2632, 0.2632, 0.2632]], "relaxed_in": "r²SCAN", "starting_structure": "a calculated one from the Alexandria database"}, "ground_state": {"method": "r²SCAN", "program": "dft", "energy_above_hull_meV_per_atom": 57, "band_gap_eV": 7.18, "magnetic_order": "none"}, "notes_on_the_results": {"notes": ["The gap with spin–orbit coupling is HSE06's, less the 0.02 eV that the coupling takes from the gap in r²SCAN on this structure."], "on_the_method": {"known_error": "In our tests on 19 halides to which it gave over 6 eV, HSE06 was 2 eV narrower than the measured gap on average."}}, "run_times": {"this_property": ["HSE06 single point (12 atoms, 32 k-points): 7 s on 16 vCPUs (AMD EPYC).", "r²SCAN+SOC single point with band energies (12 atoms, 54 k-points, with a search for the band edges over many further k-points): 8 s on 16 vCPUs (AMD EPYC).", "Together these used 4.0 vCPU-minutes.", "Of these, the runs added for a study of the band edges with spin–orbit coupling (methods run: r²SCAN+SOC) used 2.1 vCPU-minutes.", "A calculation may also rest on runs that weren't added for it."]}}